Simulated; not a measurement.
{"formula": "PrBr2", "space_group": "R3m", "property": "band gap", "method": {"name": "HSE06, without phonons or spin–orbit coupling", "program": "our DFT code", "known_error": "We have no test on such magnets, and in our tests on 44 magnetic insulators of 3d metals HSE06 missed the measured gap by 0.7 eV on average."}, "notes": ["The least direct gap is taken within one spin.", "Real 4f levels can lie within the gap, and absorb light below it.", "Coordinates of k are in the reciprocal axes of the conventional cell.", "The remaining notes are on the crystal's structure and ground state.", "Pr is calculated as trivalent, with its 4f electrons held in the core, so their moment and levels are left out. Its PAW file is pslibrary's, regenerated with an added f projector that was set by agreement with VASP.", "r²SCAN+rVV10 can choose the wrong magnetic order, or give one to a crystal that really has none."], "caution": "The crystal's structure or ground state is in some doubt; see the notes after the results.", "values": {"band_gap_eV": 0.71, "gap_type": "between opposite spins", "valence_top_at": "zone-boundary point k = (0, 0, 1.5)", "conduction_bottom_at": "zone-boundary point k = (0, 0.5, 1)", "least_direct_gap_eV": 1.54, "least_direct_gap_at": "zone-boundary point k = (0, 0, 1.5)", "sizes_of_the_largest_moments_within_atomic_spheres_μB": {"Pr": 0.33}}, "structure": {"cell": {"a": 4.011, "c": 20.893}, "sites": [["Pr", "3a", 0, 0, 0], ["Br", "3a", 0, 0, 0.2411], ["Br", "3a", 0, 0, 0.4256]], "relaxed_in": "r²SCAN+rVV10", "starting_structure": "a calculated one from the Open Quantum Materials Database"}, "ground_state": {"method": "r²SCAN+rVV10", "program": "our DFT code", "energy_above_hull_meV_per_atom": 2, "band_gap_eV": 0.41, "magnetic_order_without_4f_moments": "ferromagnetic", "kind_of_order_is_decided_in_this_method": false}, "notes_on_the_results": {"notes": ["The valence top is in the majority spin, and the conduction bottom in the other.", "The remaining notes are on the crystal's structure and ground state.", "The magnetic order is undecided, since the lowest states are too close to rank with confidence.", "The gap depends on the order: in r²SCAN+rVV10 and on the same k-points, another state, with opposed spins and no net moment, has a gap that is 0.23 eV wider."]}, "run_times": {"this_property": ["Our DFT code, HSE06 single point with band energies (3 atoms, 75 k-points, bands at 4 k-points, spin-polarised): 24 s on 16 vCPUs (AMD EPYC)."]}}